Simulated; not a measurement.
{"formula": "Cs2RbOCl", "space_group": "Cmcm", "property": "effective masses", "method": {"name": "r²SCAN+rVV10 without spin–orbit coupling or phonons, as the bare bands' conductivity masses, averaged over each edge's carriers at 300 K", "program": "The DFT code and BoltzTraP2 26.3.1", "known_error": "We have no test on bands as narrow as its holes', whose masses depend strongly on the functional, and whose real carriers often hop as small polarons, while in our tests the electrons' masses of 12 semiconductors were 8% off HSE06's."}, "notes": ["A carrier's mass is the harmonic mean over directions.", "The distance to the next band is the least at one k-point, among the states within 0.1 eV of the edge.", "Coordinates of k are in the reciprocal axes of the conventional cell.", "The remaining notes are on the crystal's structure and ground state.", "The gap in r²SCAN+rVV10 is typically 20 to 30% too narrow, by our tests."], "structure": {"cell": {"a": 4.241, "b": 14.531, "c": 10.546}, "sites": [["Cs", "8f", 0, 0.371, 0.0482], ["Rb", "4c", 0, 0.0642, 0.25], ["O", "4a", 0, 0, 0], ["Cl", "4c", 0, 0.734, 0.25]], "relaxed_in": "r²SCAN+rVV10", "starting_structure": "a calculated one from the Alexandria database"}, "values": {"electron_mass_mₑ": 0.44, "electron_masses_by_direction_mₑ": {"along c": 0.39, "along b": 0.46, "along a": 0.47}, "electron_density_of_states_mass_mₑ": 0.43, "effective_density_of_conduction_states_at_300_K_per_cm3": 7.1e+18, "conduction_bottom_at": "Γ", "distance_to_the_next_conduction_band_eV": 0.91, "hole_mass_mₑ": 5.2, "hole_masses_by_direction_mₑ": {"along c": 2.7, "along a": 5.5, "along b": 46}, "hole_density_of_states_mass_mₑ": 8.1, "effective_density_of_valence_states_at_300_K_per_cm3": 5.8e+20, "valence_top_at": "zone-boundary point k = (0.5, 0.5, 0)", "distance_to_the_next_valence_band_eV": 0.0}, "ground_state": {"method": "r²SCAN+rVV10", "program": "dft", "energy_above_hull_meV_per_atom": 25, "magnetic_order": "none"}, "run_times": {"this_property": ["r²SCAN+rVV10 single point with band energies, 5 runs (10 atoms, 48 k-points): from 8 s (bands at 230 k-points) to 24 s (bands at 320 k-points) on 16 vCPUs, summing to 71 s.", "r²SCAN+rVV10 single point with band energies (10 atoms, 48 k-points, bands at 31 k-points): 9 s on 4 vCPUs (AMD EPYC).", "BoltzTraP2, band interpolation and Boltzmann transport (10 atoms, 7 bands, 417 irreducible k-points): 11 s on 4 vCPUs (Intel Xeon).", "Together these used 20 vCPU-minutes."]}}